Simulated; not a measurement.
{"formula": "BaCu2Sn2", "space_group": "I4/mmm", "property": "Bader charges", "method": {"name": "r²SCAN, with Bader's analysis of the density", "program": "our DFT code", "known_error": "In our tests on over 100 crystals, our DFT code's and VASP's mean charges of an element differed by 0.01 e in the median, and by about 0.3 e at most, in perchlorates, where our DFT code's match a calculation with all the electrons."}, "notes": ["A Bader charge is not an oxidation state: in a salt it's usually smaller, and in an alloy it also counts how the atoms share the space.", "Our own script averages the atoms' charges, and gives any maximum of the density on a bond between two like atoms of a non-metal or metalloid to those atoms.", "Electrons between the atoms, as in an electride, count as an atom's unless the density has a maximum there.", "The values leave out spin–orbit coupling."], "caution": "The crystal's structure or ground state is in some doubt; see the notes after the results.", "structure": {"cell": {"a": 4.646, "c": 11.079}, "sites": [["Ba", "2a", 0, 0, 0], ["Cu", "4d", 0, 0.5, 0.25], ["Sn", "4e", 0, 0, 0.3628]], "relaxed_in": "r²SCAN", "starting_structure": "a calculated one from the Open Quantum Materials Database"}, "values": {"mean_charges_e": {"Ba": 1.25, "Cu": -0.28, "Sn": -0.34}, "mean_basin_volumes_Å3": {"Ba": 26.8, "Cu": 18.1, "Sn": 28.3}}, "ground_state": {"method": "r²SCAN", "program": "our DFT code", "energy_above_hull_meV_per_atom": 56, "magnetic_order": "none"}, "notes_on_the_results": {"notes": ["The remaining notes are on the crystal's structure and ground state.", "Another structure of this formula, one built by analogy with a form of SrCu₂Sn₂, in space group C2/m, lies 20 meV per atom below the crystal."]}, "run_times": {"this_property": ["Our DFT code, r²SCAN single point with Bader charges (5 atoms, 864 k-points): 16 s on 4 vCPUs (AMD EPYC)."]}}